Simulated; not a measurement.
{"step": "CHCHCHCHCHO* + O* → CHCHCHCHCO* + OH*", "face": "Co(0001)", "about": "Part of a network of reactions for the thermal atomic layer deposition of Co on itself. The slab was cut from the crystal at rev-vdW-DF2's lattice (a = 2.478, c = 4.003 Å), and is 6.0 Å thick, with its lowest 50% of atoms held. It's a magnet in rev-vdW-DF2, with up to 1.7 μB on an atom, and the learned potentials that proposed its structures take no spin. In rev-vdW-DF2's tests of this slab with Cl, CO and an adatom, a finer k-mesh than the energies' moved an energy of adsorption by up to 0.02 eV (1.2%), a wider cell (where the site was the same) by 0.01 eV (0.7%), and more held layers by 0.02 eV (0.9%), where the percentages are of those energies' mean size. r²SCAN+rVV10 makes the clean slab a stronger magnet than rev-vdW-DF2 does (1.80 μB an atom against 1.67), and can stand apart on it: counted from CH₄ and H₂, it puts a C atom 0.67 eV higher, against at most 0.13 on the pure metals without spin.", "method": "Plane-wave PAW DFT in our DFT code. rev-vdW-DF2 made the structures and vibrations, from starts that learned potentials proposed, and r²SCAN+rVV10, optB88-vdW and RPBE are single points on those structures. optB88-vdW is close kin to rev-vdW-DF2, so their agreement shows little, and RPBE has no dispersion, so it binds large fragments too weakly. A star marks what is adsorbed. Each fragment is alone in its cell on a clean face, where a film that grows is crowded and rough. Energies are electronic, with no zero-point energy unless they say so. The slab is Co64, with its lowest 32 atoms held, in a cell of 0.85 nm² by 22.5 Å, with a dipole correction. Its k-mesh is 2×2 shifted for structures and 3×3 shifted for energies, which are extrapolated from a Gaussian smearing of 0.2 eV. Each energy had a search for lower electronic states. rev-vdW-DF2's also tested for a magnet, and the other methods have spin only where it found one. Wavenumbers are with the slab held still, so by the reduced mass the stretch of a bond to one of its atoms is too low, by up to about half where that atom is much the lighter. Reactants and products are each at their lowest found, and apart, from runs that aren't among those timed here. Atoms count as bonded within 1.22 times the sum of their covalent radii plus 0.1 Å, and hollows of different stacking aren't told apart.", "search": "The learned potential PET-MAD began 18 scans and 40 guesses with the bonds half made, and refined the lowest, which it also tried at 24 other places. Another learned potential climbed from 32 copies of the lowest tops. DFT tried 4 of the lowest paths, and a lower one may exist. Moves between sites and conformers are taken to be faster than the step. One calculator jumped between all these structures, which is the likely cause of any warning on its trajectory's energy.", "known_errors": ["Against 15 barriers of small molecules on Ru, Rh, Ir and NiAl, derived from measurements (three are those of functionals that match molecular beams, one of them RPBE), the mean absolute error was 0.41 eV (46% of the mean size) in rev-vdW-DF2, 0.50 (55%) in r²SCAN+rVV10, 0.35 (39%) in optB88-vdW and 0.16 (18%) in RPBE. On average rev-vdW-DF2 put the 7 from the gas 0.56 eV (77%) too low, the 5 splittings on the surface 0.29 eV (31%) too low and the 3 recombinations 0.28 eV (22%) too high. In rev-vdW-DF2, 29 differences between them of over 0.2 eV (0.87 on average) were 58% off, and 86% had the right sign. So rev-vdW-DF2 missed our pass mark (0.2 eV and 25%, with differences under 50% off and 85% right in sign). RPBE met it. Trends between faces are barely tested. No measured case had a halogen, a precursor or a large ligand, or was on Mo or a silicide.", "A random 162 steps were searched again on PET-MAD alone, about three times as hard and from another seed. In rev-vdW-DF2 its top was over 0.1 eV lower (about 14% of a typical barrier) in 24, and that much higher in 11. Only 10 of the lower ones were converged saddles that lead to the products, and those were at most 0.5 eV lower.", "As a test of the program alone, VASP made r²SCAN+rVV10 single points on the same structures for 1099 steps of smaller fragments without spin. Its barriers differed from our DFT code's by a mean 0.004 eV (0.6% of their mean size), and by at most 0.03."], "outcome": "The top is a saddle that was converged on DFT's forces, with a negative curvature along its mode. DFT relaxations from its two sides gave the structures before and after it. Those could stop at 0.05 eV/Å, so either may be a shelf and no true minimum.", "top_above_the_reactants_eV": {"rev-vdW-DF2": 1.12, "r²SCAN+rVV10": 1.23, "optB88-vdW": 1.17, "RPBE": 1.15, "range": "0.11 eV, 9% of their mean size (0.11 eV without RPBE)"}, "reaction_energy_eV": {"rev-vdW-DF2": 0.11, "r²SCAN+rVV10": 0.17, "optB88-vdW": 0.11, "RPBE": 0.09, "range": "0.08 eV, 67% of their mean size (0.06 eV without RPBE)", "signs": "agree"}, "rates": {"about": "By transition-state theory, at kT/h over the highest in free energy of the top and the two sides, with no tunnelling, diffusion or count of equivalent paths. Where two fragments meet, a constant is per site, and is to be multiplied by both coverages. The adsorbate's atoms vibrate harmonically on a rigid slab, with imaginary modes and those under 50 cm⁻¹ raised to that, which understates the entropy of what is loosely bound.", "°C": [200, 300, 400], "forward": {"rev-vdW-DF2_zero_point_change_to_the_top_eV": -0.13, "rev-vdW-DF2_prefactor_over_the_top_at_300_°C_per_s": "8.8e+12", "log10_rate_constant_per_s": {"rev-vdW-DF2": [2.3, 4.2, 5.6], "r²SCAN+rVV10": [1.1, 3.3, 4.8], "optB88-vdW": [1.8, 3.8, 5.2], "RPBE": [2.0, 4.0, 5.4], "range": [1.2, 0.9, 0.8], "range_without_RPBE": [1.2, 0.9, 0.8]}}, "backward": {"rev-vdW-DF2_zero_point_change_to_the_top_eV": -0.16, "rev-vdW-DF2_prefactor_over_the_top_at_300_°C_per_s": "4.7e+12", "log10_rate_constant_per_s": {"rev-vdW-DF2": [3.5, 5.1, 6.3], "r²SCAN+rVV10": [3.0, 4.7, 5.9], "optB88-vdW": [3.0, 4.7, 5.9], "RPBE": [3.1, 4.7, 5.9], "range": [0.5, 0.4, 0.4], "range_without_RPBE": [0.5, 0.4, 0.4]}}}, "in_rev-vdW-DF2": {"apart": {"CHCHCHCHCHO*": "C to 3 Co (×3); C to 1 Co (×2); H to 1 Co (×2); O to 1 Co", "O*": "O to 3 Co", "CHCHCHCHCO*": "C to 3 Co; C to 1 Co (×3); C to 2 Co; O to 2 Co", "OH*": "O to 3 Co"}, "along_the_path": {"before": {"eV_against_the_top_on_the_structures_mesh": -0.86, "parting_C9–H10_Å": 1.11, "forming_H10–O12_Å": 2.27, "bonded": "C to 3 Co (×2); C to 1 Co (×2); C to 2 Co; O to 1 Co; O to 3 Co"}, "top": {"eV_against_the_top_on_the_structures_mesh": 0.0, "parting_C9–H10_Å": 1.48, "forming_H10–O12_Å": 1.28, "bonded": "C to 3 Co (×3); C to 1 Co (×2); H to 1 Co (×2); O to 1 Co; O to 3 Co"}, "after": {"eV_against_the_top_on_the_structures_mesh": -0.83, "parting_C9–H10_Å": 2.94, "forming_H10–O12_Å": 0.97, "bonded": "C to 3 Co (×3); C to 1 Co (×2); H to 1 Co; O to 1 Co; O to 3 Co"}}, "at_the_top": {"bonds_to_the_slab_Å": {"C1–Co(s)": [1.94, 2.07, 2.11], "C3–Co(s)": [2.07], "C5–Co(s)": [2.17, 2.31, 2.32], "H6–Co(s)": [1.8], "C7–Co(s)": [2.08], "C9–Co(s)": [2.06, 2.27, 2.28], "H10–Co(s)": [1.76], "O11–Co(s)": [1.96], "O12–Co(s)": [1.91, 1.92, 2.09]}, "own_bonds_Å": {"C1–C3": 1.42, "C3–C5": 1.45, "C5–H6": 1.15, "C5–C7": 1.44, "C7–C9": 1.44, "C9–O11": 1.31}, "bader_charge_e": -1.95, "bader_charges_e": {"C1": -0.42, "C3": -0.09, "C5": -0.2, "C7": -0.12, "C9": 0.36, "O11": -1.05, "O12": -0.98}, "work_function_eV": {"clean": 5.21, "with_it": 4.76}, "d_band_centre_of_the_bonded_atoms_when_clean_eV": -1.39, "moment_of_the_cell_μB": {"clean": 106.89, "with_it": 104.81}, "largest_move_of_a_slab_atom_Å": 0.1, "wavenumbers_cm-1": "1573i 130 173 194 270 292 300 313 328 375 414 422 436 440 464 514 611 720 789 843 975 1022 1068 1076 1091 1128 1199 1208 1239 1342 1386 1409 2451 2726 3017 3035", "structure_Å": "C1 0.00 0.00 1.48; H2 -0.93 0.40 1.97; C3 1.19 0.47 2.10; H4 1.16 1.27 2.85; C5 2.47 -0.11 1.76; H6 2.46 -1.26 1.75; C7 3.74 0.49 2.11; H8 3.77 1.36 2.77; C9 4.96 -0.13 1.69; H10 4.93 -1.61 1.70; O11 6.13 0.39 1.98; O12 4.96 -2.85 1.35; Co(s) 1.24 0.88 0.08; Co(s) -0.04 -1.32 0.07; Co(s) -1.23 0.85 0.00; Co(s) 2.45 -1.31 -0.05; Co(s) 3.72 0.85 0.06; Co(s) 4.96 -1.28 -0.02; Co(s) 6.24 0.85 0.07; Co(s) 3.68 -3.47 0.06; Co(s) 6.24 -3.47 0.08"}}, "doubts": ["Some of these results are doubtful; see the notes after them."], "notes_on_the_results": {"doubts": ["The top changes the cell's moment by -2.1 μB in rev-vdW-DF2, but by +0.4 in r²SCAN+rVV10, so their magnetic states may differ."]}, "run_times": ["a search for a fragment's poses with the learned potential PET-MAD (75 atoms): 1,159 s on 16 vCPUs (AMD EPYC).", "a search for a step's saddles with the learned potential PET-MAD (76 atoms): 2,699 s on 16 vCPUs (Intel Xeon).", "rev-vdW-DF2 search for a saddle and its ends in our DFT code, with the learned potential PET-MAD choosing the steps, 2 runs (76 atoms): 1,173 to 3,271 s each on 16 vCPUs (Intel Xeon).", "rev-vdW-DF2 relaxation of a slab in our DFT code (64 atoms): 82 s on 16 vCPUs (Intel Xeon).", "rev-vdW-DF2 single point on a slab in our DFT code, with a search for lower electronic states, 3 runs (64 to 76 atoms): 137 to 294 s each on 16 vCPUs (AMD EPYC, Intel Xeon).", "r²SCAN+rVV10 single point on a slab in our DFT code, with a search for lower electronic states, 2 runs (64 to 76 atoms): 241 to 388 s each on 16 vCPUs (AMD EPYC).", "optB88-vdW single point on a slab in our DFT code, with a search for lower electronic states, 2 runs (64 to 76 atoms): 229 to 277 s each on 16 vCPUs (AMD EPYC, Intel Xeon).", "RPBE single point on a slab in our DFT code, with a search for lower electronic states, 2 runs (64 to 76 atoms): 124 to 176 s each on 16 vCPUs (AMD EPYC).", "searches for saddles and their ends with a learned potential, and not DFT (76 atoms): 5 s on one shared H100.", "rev-vdW-DF2 force constants of an adsorbate by finite differences in our DFT code, 2 runs (76 atoms): 710 to 1,071 s each on 16 vCPUs (AMD EPYC)."]}